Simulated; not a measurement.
{"formula": "Fr2PbPoSe", "space_group": "P2_1/m", "property": "relaxed structure and formation energy", "method": {"name": "r²SCAN+rVV10", "program": "dft", "known_error": "On compounds with a large volume per atom in our tests, it missed measured formation enthalpies by 0.06 eV per atom and volumes by 1.7% on average."}, "notes": ["The values with spin–orbit coupling rest on a further run, with no atom moved. All the others leave it out. In our tests on four compounds of Pb, formation energies lay 0.12 eV per atom below measured enthalpies on average without the coupling, and 0.03 below with it.", "The hull is built from a list of measured and predicted phases of these elements, in the same method. Most of those were relaxed by a learned potential and then loosely by DFT, which in a few left the potential's cell as it was.", "The density takes Po's mass number as 209.", "A label such as Fr1 counts that element's sites, in the structure's order.", "Our list of phases has no other structure of this formula, so none was compared.", "Nearly all the compounds of Fr and Po from which the hull is built are copies of like elements' compounds, so a missing competing phase is likelier than usual.", "Polonium and francium have no stable isotopes, so this crystal is radioactive.", "Its two gaps alone don't show whether spin–orbit coupling has inverted the bands.", "Without spin–orbit coupling, the gap in r²SCAN+rVV10 of a compound of Pb, Bi or Po can be far wider than the real one, as it is in PbTe and Bi₂Te₃.", "With spin–orbit coupling a gap in r²SCAN+rVV10 is usually too narrow, unless the bands are inverted, so it needn't be nearer the real one than the gap without."], "values": {"formation_energy_eV_per_atom": -0.901, "energy_above_hull_meV_per_atom": 10, "band_gap_eV": 1.15, "gap_is_direct": false, "least_direct_gap_eV": 1.35, "density_g_per_cm3": 6.14, "volume_Å3_per_atom": 50.91, "magnetic_order": "none", "formation_energy_with_spin_orbit_eV_per_atom": -0.868, "band_gap_with_spin_orbit_eV": 0.73, "least_direct_gap_with_spin_orbit_eV": 0.87, "dimensions_of_bonding": 3, "is_polar": false, "nearest_neighbours_Å": {"Pb–Se": 2.68, "Pb–Po": 3.19, "Fr–Se": 3.58}, "neighbours": {"Fr1": "3 Se (1 at 3.58 and 2 at 3.66 Å), 1 Pb at 3.87 Å and 2 Po at 4.14 Å", "Fr2": "2 Se at 3.59 Å and 3 Po (1 at 3.88 and 2 at 4.02 Å)", "Pb": "1 Se at 2.68 Å and 2 Po at 3.19 Å", "Po": "2 Pb at 3.19 Å (97° apart) and 5 Fr (1 at 3.88, 2 at 4.02 and 2 at 4.14 Å)", "Se": "1 Pb at 2.68 Å and 5 Fr (1 at 3.58, 2 at 3.59 and 2 at 3.66 Å) [SePbFr₅ octahedron, angles 82 to 97°]"}, "shortest_distances_of_other_pairs_Å": {"Pb–Pb": 3.61}, "lowest_mixture_of_other_formulas": [{"formula": "Fr2PbPo2", "space_group": "Ibam", "share_of_atoms": 0.5, "formation_energy_eV_per_atom": -0.78, "structure_is_by_analogy": true}, {"formula": "Fr2Pb2Se3", "space_group": "C2/c", "share_of_atoms": 0.28, "formation_energy_eV_per_atom": -0.94, "structure_is_by_analogy": true}, {"formula": "Fr6PbSe4", "space_group": "P6_3mc", "share_of_atoms": 0.22, "formation_energy_eV_per_atom": -1.173, "structure_is_by_analogy": true}], "energy_above_that_mixture_meV_per_atom": 10}, "structure": {"cell": {"a": 10.102, "b": 4.781, "c": 10.814, "beta": 102.89}, "sites": [["Fr", "2e", 0.1341, 0.25, 0.3842], ["Fr", "2e", 0.2872, 0.25, 0.8989], ["Pb", "2e", 0.5162, 0.25, 0.379], ["Po", "2e", 0.6307, 0.25, 0.7945], ["Se", "2e", 0.7743, 0.25, 0.3548]], "relaxed_in": "r²SCAN+rVV10", "before_relaxation": {"source": "a guess, made by putting other elements into another crystal's structure, with its cell estimated from like compounds, by learned potentials and a fit to DFT's volumes", "space_group": "P2_1/m", "cell": {"a": 10.267, "b": 4.899, "c": 10.852, "beta": 101.48}, "sites": [["Fr", "2e", 0.1469, 0.25, 0.3981], ["Fr", "2e", 0.2868, 0.25, 0.9077], ["Pb", "2e", 0.5256, 0.25, 0.3731], ["Po", "2e", 0.627, 0.25, 0.7938], ["Se", "2e", 0.7828, 0.25, 0.3393]]}}, "notes_on_the_results": {"notes": ["DFT reaches this structure both by itself and after a learned potential has taken the relaxation's first steps. No distortion of lower symmetry was looked for, except any that an order of spins or orbitals brings, so the crystal may be unstable against one.", "The formation energy is relative to bcc Fr (a calculated form, as the solid has never been made), fcc Pb, simple cubic Po and trigonal Se.", "The relaxed crystal is itself among the listed phases, one built by analogy with a form of Cs₂PbTeSe.", "No moments survive from a start with parallel spins.", "The band gap is indirect, from a point near k = (0.49, 0.12, 0.03) to a point near k = (0.1, 0, −0.4). The least direct gap lies at the zone-boundary point k = (0, 0, 0.5). Here k is in the reciprocal axes of the conventional cell."]}, "run_times": {"relaxation_and_ground_state": ["The learned potential PET-MAD, first guess at the structure, which DFT may not use (10 atoms): 17 s on 4 vCPUs (AMD EPYC).", "r²SCAN+rVV10 single point, 3 runs (10 atoms): from 69 s (12 k-points) to 93 s (24 k-points, spin-polarised) on 4 vCPUs (Intel Xeon), summing to 4.0 min.", "r²SCAN+rVV10 relaxation, 2 runs (10 atoms): 42 s (80 k-points, 2 steps) and 6.1 min (24 k-points, 26 steps) on 16 vCPUs (Intel Xeon).", "r²SCAN+rVV10 relaxation (10 atoms, 12 k-points, 6 steps): 5.6 min on 4 vCPUs (Intel Xeon).", "r²SCAN+rVV10 single point with band energies, 3 runs (10 atoms, 24 k-points): from 26 s (bands at 40 k-points) to 31 s (bands at 61 k-points) on 16 vCPUs (Intel Xeon), summing to 86 s.", "r²SCAN+rVV10+SOC single point with band energies, 2 runs (10 atoms, 12 k-points): 3.8 min (bands at 14 k-points) and 28 min (with a search for the band edges over many further k-points) on 16 vCPUs (Intel Xeon).", "Together these used 11 vCPU-hours."]}}